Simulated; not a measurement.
{"formula": "Ra2EuSbO6", "space_group": "Fm-3m", "property": "effective masses", "method": {"name": "r²SCAN without spin–orbit coupling or phonons, as the bare bands' conductivity masses, averaged over each edge's carriers at 300 K", "program": "The DFT code and BoltzTraP2 26.3.1", "known_error": "We have no test on magnets or on bands as narrow as its electrons', whose masses depend strongly on the functional, and whose real carriers often hop as small polarons."}, "notes": ["The distance to the next band is the least at one k-point, among the states within 0.1 eV of the edge.", "The masses are averaged over magnetic domains.", "A density-of-states mass is that of one band with both spins which would hold as many carriers.", "Spin–orbit coupling on its heavy atoms can change the masses markedly.", "The moments are held in their order, which a real crystal may have lost at 300 K. Another order, even of nearly the same energy, can halve or double a heavy mass.", "The remaining notes are on the crystal's structure and ground state.", "Nearly all the compounds of Ra from which the hull is built are copies of like elements' compounds, so a missing competing phase is likelier than usual.", "r²SCAN puts Eu's filled 4f levels too high, which narrows the gap of a compound of divalent Eu or closes it, and its volume can be 5% too small. It also binds trivalent Eu too weakly, by about 0.6 eV for each Eu atom beyond its usual error, in our test against measurement.", "Beside the open 4f shell of trivalent Ce, Eu or Yb, the gap in r²SCAN usually opens at the 4f levels, and was 4 to 8 times too narrow in our tests on five oxides.", "The ground state leaves out spin–orbit coupling, which may narrow its gap.", "r²SCAN can choose the wrong magnetic order, or give one to a crystal that really has none."], "caution": "Some of these results are doubtful; see the notes after them.", "values": {"electron_mass_mₑ": 4.7, "electron_density_of_states_mass_mₑ": 3.1, "effective_density_of_conduction_states_at_300_K_per_cm3": 1.4e+20, "conduction_bottom_at": "L", "distance_to_the_next_conduction_band_of_its_spin_eV": 4.16, "distance_to_the_conduction_bottom_of_the_other_spin_eV": 3.67, "hole_mass_mₑ": 2.1, "hole_density_of_states_mass_mₑ": 3.5, "effective_density_of_valence_states_at_300_K_per_cm3": 1.6e+20, "valence_top_at": "L", "distance_to_the_next_valence_band_of_its_spin_eV": 0.0, "distance_to_the_valence_top_of_the_other_spin_eV": 0.5}, "structure": {"cell": {"a": 8.598}, "sites": [["Ra", "8c", 0.25, 0.25, 0.25], ["Eu", "4a", 0, 0, 0], ["Sb", "4b", 0.5, 0.5, 0.5], ["O", "24e", 0.2668, 0, 0]], "relaxed_in": "r²SCAN", "starting_structure": "a guess, made by putting other elements into another crystal's structure, with its cell estimated from like compounds, by learned potentials and a fit to DFT's volumes"}, "ground_state": {"method": "r²SCAN", "program": "dft", "energy_above_hull_meV_per_atom": 0, "magnetic_order": "ferromagnetic", "kind_of_order_is_decided_in_this_method": false}, "notes_on_the_results": {"notes": ["The gap of these bands, 0.37 eV, is well under HSE06's, 3.34, so their edges may be other states than the real ones, or have other shapes.", "The remaining notes are on the crystal's structure and ground state.", "The crystal's relaxation began in space group R-3 with 10 atoms in the primitive cell, and ended within 0.03 Å of the higher symmetry of space group Fm-3m.", "Its Eu has a moment of about 6 μB, which marks it as trivalent, or nearly so. The real trivalent ion has no moment in its ground state, since its orbital moment, which is left out here, cancels its spin. r²SCAN also puts its one empty majority-spin 4f level at or just above the Fermi level, which closes any real gap or makes it far too narrow.", "The magnetic order is undecided, since the states that were compared may fill their orbitals differently."]}, "run_times": {"this_property": ["r²SCAN single point with band energies, 5 runs (10 atoms, 6×6×6 k-mesh, spin-polarised): from 37 s (bands at 60 k-points) to 72 s (bands at 320 k-points) on 16 vCPUs (Intel Xeon), summing to 4.3 min.", "BoltzTraP2, band interpolation and Boltzmann transport (10 atoms, 6 bands, 574 irreducible k-points): 11 s on 4 vCPUs (AMD EPYC).", "Together these used 69 vCPU-minutes."]}}